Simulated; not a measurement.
{"formula": "PtZn5", "space_group": "Cmmm", "property": "plasma frequency and Fermi velocity", "method": {"name": "r²SCAN", "program": "The DFT code and BoltzTraP2 26.3.1", "known_error": "In our tests on 28 metals, its plasma frequencies missed the measured ones by 13% in the median and were mostly too high, most of all in the magnets Fe and FeSn, at 1.7 and 2.6 times the measured."}, "notes": ["BoltzTraP2 interpolated the bands from 375 irreducible k-points. The sums over the Fermi surface are at 300 K, without spin–orbit coupling. The plasma frequency is Drude's, unscreened. All electrons are taken to have one mean free path λ, which isn't calculated. Correlations that make electrons heavier are left out."], "caution": "The crystal's structure or ground state is in some doubt; see the notes after the results.", "structure": {"cell": {"a": 3.83, "b": 11.546, "c": 3.789}, "sites": [["Pt", "2a", 0, 0, 0], ["Zn", "2c", 0.5, 0, 0.5], ["Zn", "4i", 0, 0.3349, 0], ["Zn", "4j", 0, 0.1687, 0.5]], "relaxed_in": "r²SCAN", "starting_structure": "a calculated one from the Alexandria database"}, "values": {"plasma_frequency_eV": 7.68, "rms_fermi_velocity_1e5_m_per_s": 11.5, "resistivity_times_mean_free_path_1e-16_ohm_m2": 10.1, "lowest_plasma_frequency_eV": 7.31, "highest_plasma_frequency_eV": 8.23, "resistivity_times_mean_free_path_along_best_axis_1e-16_ohm_m2": 9.43, "resistivity_times_mean_free_path_along_worst_axis_1e-16_ohm_m2": 10.8}, "ground_state": {"method": "r²SCAN", "program": "dft", "energy_above_hull_meV_per_atom": 55, "magnetic_order": "none"}, "notes_on_the_results": {"notes": ["The plasma frequency is 8.23 eV along a, 7.46 along c and 7.31 along b, with a root mean square of 7.68. On their own k-mesh, these sums have 0.24 states per eV and atom at the Fermi level.", "The resistivity times λ is 9.43 × 10⁻¹⁶ Ω m² along a, 10.1 along b and 10.8 along c, with a harmonic mean of 10.1.", "The remaining notes are on the crystal's structure and ground state.", "Another structure of this formula, one from Alexandria in space group P-62m, lies 23 meV per atom below the crystal."]}, "run_times": {"this_property": ["r²SCAN single point with band energies, 3 runs (6 atoms, 540 k-points): from 18 s (bands at 156 k-points) to 29 s (bands at 320 k-points) on 4 vCPUs (Intel Xeon), summing to 68 s.", "BoltzTraP2, band interpolation and Boltzmann transport, 2 runs (6 atoms, 4 bands): 6 s (375 irreducible k-points) and 7 s (156 irreducible k-points) on 4 vCPUs (AMD EPYC).", "Together these used 5.4 vCPU-minutes."]}}